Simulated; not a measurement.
{"formula": "NaLiUF6", "space_group": "P4_2nm", "property": "effective masses", "method": {"name": "r²SCAN+U without spin–orbit coupling or phonons, as the bare bands' conductivity masses, averaged over each edge's carriers at 300 K", "program": "The DFT code and BoltzTraP2 26.3.1"}, "notes": ["A carrier's mass is the harmonic mean over directions.", "The distance to the next band is the least at one k-point, among the states within 0.1 eV of the edge.", "The masses are averaged over magnetic domains.", "A density-of-states mass is that of one band with both spins which would hold as many carriers.", "The moments are held in their order, which a real crystal may have lost at 300 K. Another order, even of nearly the same energy, can halve or double a heavy mass.", "Values are capped at 50 mₑ. A heavier mass is only rough, and the interpolation's noise can make it far too light.", "These masses can depend strongly on the U, and with the same U two codes differed by a quarter in one of our tests. Real carriers in such a crystal may hop as small polarons, which are left out.", "In reality an actinide's 5f bands are much changed by spin–orbit coupling and by correlation, which are left out, so the figures for any edge that is made of them are only a rough guide.", "The remaining notes are on the crystal's structure and ground state.", "The ground state's moments on uranium are the spins alone, without the orbital moments that spin–orbit coupling brings. The real moments on uranium, and their order, may be quite different, or they may vanish.", "An order of f orbitals can distort a crystal far more here than it really does.", "In our tests on UO₂, CeO₂ and CeF₃, the gap in r²SCAN+U was about 1 to 3 eV too narrow (against the measured gaps in Chen and Kaltsoyannis, J. Phys. Chem. C 126, 11426, 2022; Lukens et al., Chemical Science, 2023; and Itoh et al., Journal of Luminescence, 2009).", "With spin–orbit coupling a gap in r²SCAN+U is usually too narrow, so it needn't be nearer the real one than the gap without.", "r²SCAN+U can choose the wrong magnetic order, or give one to a crystal that really has none."], "caution": "Some of these results are doubtful; see the notes after them.", "structure": {"cell": {"a": 5.037, "c": 10.066}, "sites": [["Na", "2a", 0, 0, 0], ["Li", "2a", 0, 0, 0.3268], ["U", "2a", 0, 0, 0.6645], ["F", "4c", 0.1878, 0.1878, 0.4922], ["F", "4c", 0.1923, 0.1923, 0.1763], ["F", "4c", 0.2083, 0.2083, 0.8243]], "relaxed_in": "r²SCAN+U (U = 1 eV on uranium)", "starting_structure": "a calculated one from the Alexandria database"}, "values": {"electron_mass_mₑ": "over 50", "electron_masses_by_direction_mₑ": {"in the ab plane": "over 50", "along c": "over 50"}, "electron_density_of_states_mass_mₑ": 29, "effective_density_of_conduction_states_at_300_K_per_cm3": 3.9e+21, "conduction_bottom_at": "R", "distance_to_the_next_conduction_band_of_its_spin_eV": 0.0, "distance_to_the_conduction_bottom_of_the_other_spin_eV": 0.65, "hole_mass_mₑ": "over 50", "hole_masses_by_direction_mₑ": {"in the ab plane": "over 50", "along c": "over 50"}, "hole_density_of_states_mass_mₑ": 31, "effective_density_of_valence_states_at_300_K_per_cm3": 4.4e+21, "valence_top_at": "Γ", "distance_to_the_next_valence_band_of_its_spin_eV": 0.0, "distance_to_the_valence_top_of_the_other_spin_eV": "over 3"}, "ground_state": {"method": "r²SCAN+U", "program": "dft", "energy_above_hull_meV_per_atom": 78, "magnetic_order": "ferromagnetic", "kind_of_order_is_decided_in_this_method": false}, "notes_on_the_results": {"notes": ["Electrons, whose edge lies at R: 71 mₑ in the ab plane and 700 along c, with a harmonic mean of 100. Their density-of-states mass, that of one band with both spins which would hold as many carriers as all their valleys do, is 28.8 mₑ. At the edge's own wavevector, the next band of its spin lies 0.02 eV higher. Among the states within 0.1 eV of the edge, that vertical distance falls to zero. The other spin's edge lies about 0.65 eV higher.", "The valence band comes within 0.02 eV of its top at R too.", "Holes, whose edge lies at Γ: 350 mₑ in the ab plane and 1200 along c, with a harmonic mean of 460. Their band comes within 0.02 eV of that edge at R, where the gap counts as direct. Their density-of-states mass, that of one band with both spins which would hold as many carriers as all their valleys do, is 31.4 mₑ. At the edge's own wavevector, the next band of its spin lies 0.02 eV lower. Among the states within 0.1 eV of the edge, that vertical distance falls to zero. The other spin's edge lies about 3.82 eV lower.", "HSE06 puts the conduction bottom at Γ, so the electrons' masses may differ from these.", "The remaining notes are on the crystal's structure and ground state.", "The magnetic order is undecided, since the lowest states are too close to rank with confidence.", "An order of the f orbitals strains the crystal by up to 1.1% and shifts atoms by up to 0.05 Å, which is averaged out in the structure that is given."], "on_the_method": {"known_error": "We have no test on magnets or on bands as narrow as its electrons' and holes', whose masses depend strongly on the functional and the U, and whose real carriers often hop as small polarons."}}, "run_times": {"this_property": ["r²SCAN+U single point with band energies, 4 runs (18 atoms, 144 k-points, spin-polarised): from 43 s (bands at 60 k-points) to 93 s (bands at 320 k-points) on 16 vCPUs, summing to 4.6 min.", "BoltzTraP2, band interpolation and Boltzmann transport (18 atoms, 10 bands, 60 irreducible k-points): 4 s on 4 vCPUs (AMD EPYC).", "Together these used 74 vCPU-minutes."]}}